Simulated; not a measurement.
{"formula": "AgCuV2O6", "space_group": "C2/c", "property": "electric field gradients and quadrupole couplings", "method": {"name": "r²SCAN", "program": "dft", "known_error": "In our tests on 74 crystals, 83 quadrupole couplings of various elements lay typically 10% from the measured ones, and within 25% four times in five, though small ones can be far off."}, "notes": ["The gradients are for atoms at rest. Vzz is the tensor's principal value of largest size. A coupling is the size of eQVzz/h, for the isotope's tabulated quadrupole moment Q (Stone, IAEA, INDC(NDS)-0833, 2021). A site's number counts its element's sites in the structure's order.", "The remaining notes are on the crystal's structure and ground state.", "r²SCAN binds monovalent Cu in oxides too weakly against divalent Cu and the metal, by about 0.1 eV for each Cu atom in our test against measurement. So it makes Cu₂O unstable against CuO and Cu, though the real one is stable.", "r²SCAN puts Cu's and Ag's filled d levels too high, so such a compound's gap is typically 0.8 to 1.5 eV too narrow, and can close."], "values": {"sites": {"Ag": {"Vzz_1e21_V_per_m2": -2.05, "asymmetry": 0.48}, "Cu": {"Vzz_1e21_V_per_m2": -3.12, "asymmetry": 0.76, "Vzz_axis": "at 12° to its shortest bond (to O)", "isotope": "63Cu", "quadrupole_coupling_size_MHz": 16.6, "highest_NQR_line_MHz": 9.07}, "V": {"Vzz_1e21_V_per_m2": -3.41, "asymmetry": 0.11, "isotope": "51V", "quadrupole_coupling_size_MHz": 4.28, "highest_NQR_line_MHz": 0.917}, "O1": {"Vzz_1e21_V_per_m2": -4.39, "asymmetry": 0.34, "isotope": "17O", "quadrupole_coupling_size_MHz": 2.72, "highest_NQR_line_MHz": 0.797}, "O2": {"Vzz_1e21_V_per_m2": -2.66, "asymmetry": 0.23, "isotope": "17O", "quadrupole_coupling_size_MHz": 1.65, "highest_NQR_line_MHz": 0.49}, "O3": {"Vzz_1e21_V_per_m2": 3.56, "asymmetry": 0.71, "isotope": "17O", "quadrupole_coupling_size_MHz": 2.2, "highest_NQR_line_MHz": 0.611}}}, "structure": {"cell": {"a": 10.315, "b": 9.993, "c": 5.7, "beta": 111.83}, "sites": [["Ag", "4e", 0, 0.0902, 0.25], ["Cu", "4e", 0, 0.7768, 0.25], ["V", "8f", 0.1795, 0.4131, 0.2035], ["O", "8f", 0.1122, 0.2629, 0.0914], ["O", "8f", 0.1458, 0.0963, 0.6837], ["O", "8f", 0.1321, 0.4619, 0.4626]], "relaxed_in": "r²SCAN", "starting_structure": "a calculated one from the Alexandria database"}, "ground_state": {"method": "r²SCAN", "program": "dft", "energy_above_hull_meV_per_atom": 23, "magnetic_order": "none"}, "notes_on_the_results": {"notes": ["By Löwdin's projections, Cu's d orbitals hold 9.62 electrons, and dxy + dx²−y² − (dxz + dyz)/2 − dz² is +0.18, with z along the axis of Vzz. These counts move charge from anions to cations, so they compare only between sites with like neighbours, and to about 0.03 electron. A positive imbalance makes Vzz more positive, but uneven p orbitals, which aren't counted, often outweigh it."]}, "run_times": {"this_property": ["r²SCAN single point with electric field gradients (20 atoms, 144 k-points): 11 s on 16 vCPUs (AMD EPYC).", "r²SCAN single point (20 atoms, 144 k-points): 17 s on 16 vCPUs (AMD EPYC).", "Together these used 7.5 vCPU-minutes."]}}